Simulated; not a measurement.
{"conductor": "Ru (hcp)", "grain_boundary": "asymmetric 70° boundary (10 -6 -4 1)/(8 -6 -2 -9)", "guest": "O", "series": ["One O atom in each repeat of the asymmetric 70° boundary (10 -6 -4 1)/(8 -6 -2 -9) of Ru (hcp)"], "method_of_the_energies": "Plane-wave PAW DFT in our DFT code, at 0 K, without vibrations or spin–orbit coupling. The periodic cell has 238 atoms, and two boundaries about 16 Å apart, which an inversion makes alike. r²SCAN relaxed its atoms (to 0.015 eV/Å, on a coarser mesh, and without the program's test for saddles) and its third vector. The energies are single points on a mesh of 20 k-points in the whole zone, in a single layer along the normal, with a Gaussian smearing of 0.15 eV extrapolated to none, and with the search for lower electronic states on. Those in PBEsol and RPBE are on r²SCAN's structures, scaled evenly to each method's own bulk volume. The plane waves fade out smoothly around 540 eV in r²SCAN, 510 eV in PBEsol and 510 eV in RPBE. The segregation energy is the cost of moving the guest to the boundary from the perfect crystal, so a negative one favours the boundary. In the perfect crystal the guest has the lowest of 3 forms that r²SCAN relaxed, in holes that a learned potential proposed or in an atom's place. That cell is fixed, and has 144 sites and 66 k-points. Any of the host's atoms that are gained or lost count at the bulk's energy. The clean boundary has the same cutoffs and k-points.", "method_of_the_resistance": "Landauer transmission at zero bias between two semi-infinite perfect crystals, from plane-wave PAW DFT in our DFT code, in r²SCAN, PBEsol and LAK (the meta-GGA of Lebeda, Aschebrock and Kümmel), all on one structure. The junction's potential comes from a slab of 344 atoms, with about 15 Å or more of each crystal, k-points that span 38 Å or more, a Gaussian smearing of 0.1 eV and no search for lower electronic states. Each crystal's potential comes from a bulk run of its own. The plane waves fade out smoothly around 540 eV in r²SCAN, 510 eV in PBEsol and 570 eV in LAK. The conductance per area, G, is averaged over the electrons' energies at 300 K, with the atoms at rest, and is summed over 52 inequivalent k-points in r²SCAN, on a fixed mesh of 10×10. With G₁ and G₂ the perfect crystals' ballistic conductances, the specific resistance is 1/G − (1/G₁ + 1/G₂)/2, a formula that takes the arriving electrons' directions to be randomised. 1 fΩ m² is 10⁻¹⁵ Ω m². The junction is one boundary of the periodic cell, cut midway to the next on each side, and not relaxed again. The program's second, refined self-consistent run was left out.", "structure_found_by": "The clean boundary is the lowest that r²SCAN relaxed after a search on learned potentials. The learned potential PET-MAD relaxed one O atom in each of 152 of the boundary's holes, which gave 137 unlike sites that lie within 4 Å of its plane and beside a disturbed atom. This series takes that potential's three lowest, and others spread evenly over its ranks. This one was number 130 from the lowest, and r²SCAN relaxed it, with no annealing. The guests repeat with the cell.", "tests": "For three lone O and C atoms at such boundaries in Ru and Cu, finer meshes at the boundary changed the segregation energy by at most 0.025 eV (2.5%). A finer sum over k-points, with 15 Å of each crystal in place of 11, changed the added resistance by at most 3% of itself. Thicker grains weren't tested with a guest. Without one, grains about 1.7 times as thick changed the resistance by 7% in MoSi2, by 4% in Cu and by under 2% in seven other conductors. On 15 ordered grain boundaries in 11 conductors, 25 Å of each crystal in the slab changed the resistance by at most 0.5%. As a second code, SIESTA with TBtrans repeated 21 of our smaller general boundaries and faults in PBEsol, on the same structures and by the same formula. Of those, 9 had guests, and all were drawn at random. Our DFT code's whole resistance differed from SIESTA's by a median 0.9%, and by at most 19%.", "lab_check": "We found no usable measurement of what a known amount of an impurity adds to a boundary's resistance. On elemental metals' clean boundaries this method missed its lab check, as in earlier studies, since real polycrystals resisted up to several times as much. These energies haven't been compared with measurements.", "geometry": {"chosen": "At random, from the boundaries with unlike planes on the two sides that fit a small periodic cell, are turned by over 15° and lie over 10° from a symmetric one. It stands for a general boundary, but isn't a draw from a real film's.", "lower grain": {"plane": "(10 -6 -4 1)", "along_x": "[0 -1 1 -2]"}, "upper grain": {"plane": "(8 -6 -2 -9)", "along_x": "[-2 -5 7 0]"}, "disorientation_deg": 70, "that_smallest_equivalent_rotation's_axis_from_the_boundary's_normal_deg": 36, "largest_strain_of_either_grain_in_the_plane_percent": 0.14, "r²SCAN_lattice_constants_A": [2.704, 2.704, 4.262]}, "guests_per_nm2": 0.99, "segregation_energy_eV": {"r²SCAN": -0.12, "PBEsol": -0.19, "RPBE": -0.12}, "resistance": {"r²SCAN": {"specific_resistance_fOhm_m2": 0.778, "conductance_per_fOhm_m2": 0.7082, "perfect_crystal's_ballistic_conductance_per_fOhm_m2": {"lower grain": 1.48, "upper grain": 1.69}, "percent_of_channels_reflected": {"lower grain": 52.2, "upper grain": 58.0}, "percent_that_must_reflect_for_want_of_a_channel_at_the_same_wavevector_of_this_cell": {"lower grain": 0.0, "upper grain": 12.0}, "change_in_the_resistance_on_every_other_k_point_percent": -0.6}, "PBEsol": {"specific_resistance_fOhm_m2": 0.78, "conductance_per_fOhm_m2": 0.7056, "perfect_crystal's_ballistic_conductance_per_fOhm_m2": {"lower grain": 1.48, "upper grain": 1.68}, "percent_of_channels_reflected": {"lower grain": 52.2, "upper grain": 58.0}, "percent_that_must_reflect_for_want_of_a_channel_at_the_same_wavevector_of_this_cell": {"lower grain": 0.0, "upper grain": 13.0}, "change_in_the_resistance_on_every_other_k_point_percent": -0.8}, "LAK": {"specific_resistance_fOhm_m2": 0.785, "conductance_per_fOhm_m2": 0.7051, "perfect_crystal's_ballistic_conductance_per_fOhm_m2": {"lower grain": 1.48, "upper grain": 1.69}, "percent_of_channels_reflected": {"lower grain": 52.5, "upper grain": 58.2}, "percent_that_must_reflect_for_want_of_a_channel_at_the_same_wavevector_of_this_cell": {"lower grain": 0.0, "upper grain": 12.0}, "change_in_the_resistance_on_every_other_k_point_percent": -0.6}}, "its_range_across_methods_as_percent_of_their_mean": 0.9, "resistivity_that_one_such_boundary_across_a_line_every_10_nm_would_add_uOhm_cm": {"r²SCAN": 7.78, "PBEsol": 7.8, "LAK": 7.85}, "the_clean_boundary": {"r²SCAN_energy_J_m2": 2.21, "specific_resistance_fOhm_m2": {"r²SCAN": 0.76, "PBEsol": 0.763, "LAK": 0.765}}, "added_resistance": {"fOhm_m2": {"r²SCAN": 0.019, "PBEsol": 0.018, "LAK": 0.02}, "as_percent_of_the_clean": {"r²SCAN": 2.5, "PBEsol": 2.3, "LAK": 2.6}, "agreement": "Every method has the resistance rise.", "fOhm_m2_on_every_other_k_point": {"r²SCAN": 0.012, "PBEsol": 0.011, "LAK": 0.013}}, "the_boundary": {"about": "In r²SCAN, against the perfect crystal with as many atoms. An atom is disturbed if its dozen or so nearest neighbours lie, as a root mean square, over 0.26 Å from their places on either side. Those counts, the distances and the holes are of the host's atoms alone. A guest's neighbours reach to 1.25 times its shortest bond to another element, allowing for the atoms' sizes.", "guests": [{"height_over_the_boundary's_plane_A": 1.9, "neighbours_A": [["Ru", 1.91], ["Ru", 1.92], ["Ru", 1.96], ["Ru", 2.01]], "Voronoi_volume_A3": 9.7, "Bader_charge_e": -0.97}], "the_guest_in_the_bulk": {"sort": "an added atom", "neighbours_A": [["Ru", 1.88], ["Ru", 1.91], ["Ru", 1.91], ["Ru", 1.91]], "Voronoi_volume_A3": 9.9, "Bader_charge_e": -0.98}, "farthest_that_a_host_atom_moved_A": 0.51, "with_the_guests": {"repeat's_area_A2": 100.7, "excess_volume_A3_per_A2": 0.34, "disturbed_atoms_per_nm2": 40.7, "thickness_of_their_layer_A": 7.8, "change_in_pairs_within_3.24_A_per_nm2": {"Ru–Ru": -17.9}, "shortest_distances_A": {"Ru–Ru": {"here": 2.4, "in_the_bulk": 2.64}}, "roomiest_hole's_distance_to_its_atoms_A": {"here": 2.15, "in_the_bulk": 1.89}}, "clean": {"repeat's_area_A2": 100.7, "excess_volume_A3_per_A2": 0.29, "disturbed_atoms_per_nm2": 38.7, "thickness_of_their_layer_A": 6.9, "change_in_pairs_within_3.24_A_per_nm2": {"Ru–Ru": -16.9}, "shortest_distances_A": {"Ru–Ru": {"here": 2.39, "in_the_bulk": 2.64}}, "roomiest_hole's_distance_to_its_atoms_A": {"here": 2.11, "in_the_bulk": 1.89}}}, "structure": {"repeat_in_the_plane_A": [[9.7382, 0.0, 0.0], [4.1066, 10.3436, 0.0]], "lower_crystal": {"fills_the_heights_below_A": -0.134, "vectors_A": [[-9.7382, 0.0, 0.0], [-4.1066, -10.3436, 0.0], [-3.7427, -2.0334, 0.2681]], "atoms_A": [["Ru", 5.054, 1.687, -1.586], ["Ru", 3.558, 0.169, -0.022]]}, "atoms_between_A": [["Ru", 3.564, 0.165, -0.027], ["Ru", 10.281, 10.179, 0.027], ["Ru", 3.911, 8.488, 0.291], ["Ru", 6.546, 8.134, 0.322], ["Ru", 9.915, 6.442, 0.531], ["Ru", 2.801, 6.113, 0.57], ["Ru", 6.176, 4.415, 0.778], ["Ru", 8.797, 4.069, 0.796], ["Ru", 2.445, 2.375, 1.018], ["Ru", 5.06, 2.042, 1.078], ["Ru", 8.414, 0.346, 1.31], ["Ru", 1.317, 0.012, 1.35], ["Ru", 8.787, 8.668, 1.612], ["Ru", 11.403, 8.319, 1.671], ["Ru", 5.035, 6.625, 1.891], ["Ru", 7.658, 6.28, 1.922], ["Ru", 11.058, 4.587, 2.092], ["Ru", 3.934, 4.248, 2.142], ["Ru", 9.936, 2.19, 2.389], ["Ru", 7.307, 2.551, 2.396], ["Ru", 3.548, 0.509, 2.663], ["Ru", 6.161, 0.198, 2.702], ["Ru", 3.915, 8.851, 2.924], ["Ru", 6.517, 8.496, 2.99], ["Ru", 9.939, 6.804, 3.238], ["Ru", 2.803, 6.493, 3.274], ["Ru", 8.815, 4.408, 3.432], ["Ru", 6.173, 4.76, 3.496], ["Ru", 2.447, 2.702, 3.71], ["Ru", 5.062, 2.386, 3.736], ["Ru", 8.388, 0.701, 3.932], ["Ru", 1.324, 0.336, 4.021], ["Ru", 8.857, 8.998, 4.235], ["Ru", 11.429, 8.699, 4.42], ["Ru", 7.64, 6.648, 4.532], ["Ru", 5.032, 7.036, 4.627], ["Ru", 11.016, 4.896, 4.751], ["Ru", 3.913, 4.649, 4.785], ["Ru", 9.95, 2.543, 4.968], ["Ru", 7.282, 2.888, 5.066], ["Ru", 3.596, 0.823, 5.352], ["Ru", 6.173, 0.498, 5.507], ["Ru", 8.762, 4.834, 5.961], ["Ru", 12.328, 6.782, 5.967], ["Ru", 9.794, 7.242, 5.967], ["Ru", 6.979, 8.718, 5.984], ["Ru", 6.187, 5.234, 6.213], ["Ru", 5.005, 2.858, 6.269], ["Ru", 8.689, 0.292, 6.391], ["Ru", 2.347, 2.95, 6.426], ["Ru", 4.409, 8.535, 6.607], ["Ru", 1.479, 0.428, 6.633], ["Ru", 3.674, 4.928, 7.247], ["Ru", 11.339, 8.85, 7.363], ["Ru", 9.53, 2.493, 7.377], ["Ru", 10.751, 4.946, 7.444], ["Ru", 6.981, 1.912, 7.694], ["Ru", 7.8, 6.905, 7.79], ["Ru", 8.889, 9.33, 8.0], ["Ru", 7.969, 4.334, 8.18], ["Ru", 4.23, 1.548, 8.181], ["Ru", 5.319, 6.761, 8.247], ["Ru", 6.246, 9.056, 8.537], ["Ru", 5.539, 3.891, 8.598], ["Ru", 11.82, 6.635, 8.81], ["Ru", 1.61, 1.327, 8.868], ["O", 3.814, 5.857, 9.023], ["Ru", 2.702, 3.526, 9.085], ["Ru", 3.604, 8.722, 9.196], ["Ru", 8.797, 0.923, 9.283], ["Ru", 9.522, 5.887, 9.58], ["Ru", 6.133, 0.549, 9.73], ["Ru", 9.926, 3.291, 9.734], ["Ru", 10.598, 8.414, 9.861], ["Ru", 6.927, 5.535, 10.14], ["Ru", 7.296, 2.848, 10.211], ["Ru", 8.03, 7.913, 10.301], ["Ru", 3.548, 0.123, 10.322], ["Ru", 4.661, 2.456, 10.685], ["Ru", 4.314, 5.049, 10.74], ["Ru", 5.047, 10.128, 10.851], ["Ru", 5.419, 7.543, 10.886], ["Ru", 11.411, 4.796, 11.202], ["Ru", 2.068, 2.149, 11.298], ["Ru", 12.15, 9.766, 11.413], ["Ru", 12.52, 7.18, 11.432], ["Ru", 8.774, 4.436, 11.727], ["Ru", 9.173, 1.777, 11.77], ["Ru", 9.494, 9.407, 11.979], ["Ru", 9.903, 6.812, 12.002], ["Ru", 6.16, 4.047, 12.248], ["Ru", 6.534, 1.411, 12.289], ["Ru", 6.896, 9.032, 12.471], ["Ru", 7.283, 6.447, 12.543], ["Ru", 3.558, 3.683, 12.785], ["Ru", 3.919, 1.05, 12.835], ["Ru", 4.278, 8.657, 13.019], ["Ru", 4.666, 6.074, 13.07], ["Ru", 10.664, 3.324, 13.318], ["Ru", 1.289, 0.684, 13.368], ["Ru", 11.409, 8.298, 13.554], ["Ru", 11.784, 5.702, 13.617], ["Ru", 8.044, 2.929, 13.86], ["Ru", 8.418, 0.31, 13.895], ["Ru", 8.784, 7.936, 14.113], ["Ru", 9.159, 5.326, 14.155], ["Ru", 5.42, 2.565, 14.395], ["Ru", 9.904, 10.292, 14.436], ["Ru", 6.158, 7.567, 14.645], ["Ru", 6.541, 4.954, 14.689], ["Ru", 2.793, 2.194, 14.933], ["Ru", 7.278, 9.919, 14.959], ["Ru", 3.543, 7.192, 15.178], ["Ru", 3.917, 4.579, 15.231], ["Ru", 9.908, 1.835, 15.458], ["Ru", 4.656, 9.564, 15.498], ["Ru", 10.655, 6.832, 15.718], ["Ru", 11.034, 4.214, 15.763], ["Ru", 7.292, 1.467, 15.994], ["Ru", 11.776, 9.194, 16.036]], "upper_crystal": {"fills_the_heights_above_A": 16.145, "vectors_A": [[-9.7382, 0.0, 0.0], [-4.1066, -10.3436, 0.0], [0.7426, 4.988, 0.2679]], "atoms_A": [["Ru", 8.033, 6.456, 16.257], ["Ru", 8.411, 3.84, 16.302]]}}, "run_times": ["relaxations of the guest in the boundary's holes, on the learned potential PET-MAD (238 atoms): 637 s on 32 vCPUs (AMD EPYC).", "r²SCAN relaxation of the boundary with its guest, in our DFT code (238 atoms): 27 s on one H200.", "r²SCAN single points of the grains' perfect crystals, in our DFT code, 2 runs (2 atoms): 10 to 12 s each on one H200.", "r²SCAN relaxation of the clean boundary, in our DFT code (236 atoms): 16 s on one H200.", "relaxations of the guest in the perfect crystal's holes, on the learned potential PET-MAD (145 atoms): 95 s on 16 vCPUs (Intel Xeon).", "r²SCAN relaxation of the guest in the perfect crystal, in our DFT code, 3 runs (144 to 145 atoms): 184 to 344 s each on 16 vCPUs (AMD EPYC).", "r²SCAN single point of the perfect supercell, in our DFT code (144 atoms): 56 s on 16 vCPUs (AMD EPYC).", "r²SCAN single point of the guest in the perfect crystal, in our DFT code (145 atoms): 90 s on one H200.", "r²SCAN single point of the perfect supercell, in our DFT code (144 atoms): 72 s on one H200.", "PBEsol relaxation of the bulk, in our DFT code (2 atoms): 8 s on 16 vCPUs (AMD EPYC).", "PBEsol single point of the guest in the perfect crystal, in our DFT code (145 atoms): 56 s on one H200.", "PBEsol single point of the perfect supercell, in our DFT code (144 atoms): 40 s on one H200.", "RPBE relaxation of the bulk, in our DFT code (2 atoms): 9 s on 16 vCPUs (AMD EPYC).", "RPBE single point of the guest in the perfect crystal, in our DFT code (145 atoms): 57 s on one H200.", "RPBE single point of the perfect supercell, in our DFT code (144 atoms): 44 s on one H200.", "r²SCAN single point of the bicrystal with its guests, in our DFT code (238 atoms): 92 s on one H200.", "PBEsol single point of the bicrystal with its guests, in our DFT code (238 atoms): 51 s on one H200.", "PBEsol single points of the grains' perfect crystals, in our DFT code (2 atoms): 13 s on one H200.", "RPBE single point of the bicrystal with its guests, in our DFT code (238 atoms): 53 s on one H200.", "RPBE single points of the grains' perfect crystals, in our DFT code (2 atoms): 9 s on one H200.", "r²SCAN single point of the bicrystal, in our DFT code (236 atoms): 90 s on one H200.", "PBEsol single point of the bicrystal, in our DFT code (236 atoms): 50 s on one H200.", "RPBE single point of the bicrystal, in our DFT code (236 atoms): 46 s on one H200.", "r²SCAN transmission in our DFT code, 2 runs (343 to 344 atoms): 297 to 305 s each on one H200.", "PBEsol transmission in our DFT code, 2 runs (343 to 344 atoms): 279 s each on one H200.", "LAK transmission in our DFT code, 2 runs (343 to 344 atoms): 324 to 345 s each on one H200.", "r²SCAN relaxation of the boundary with its guests taken out again, in our DFT code (236 atoms): 20 s on one H200."]}